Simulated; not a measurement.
{"formula": "CsSCN", "space_group": "Pnma", "property": "the elastic constants, and the bulk, shear and Young's moduli", "method": {"name": "small strains, starting from the crystal as relaxed in vdW-DF3-opt2", "program": "VASP 6.6.1", "run_in": "vdW-DF3-opt2", "as_run": ["VASP strained the relaxed crystal, in vdW-DF3-opt2."], "in_general": "The cell is strained slightly along each independent direction, its atoms are relaxed, and the elastic constants are read from the stresses, in the ground state's own method and magnetic order. The moduli are Hill's means for a dense polycrystal at 0 K. They say how a perfect crystal gives at first, and nothing of when it yields or breaks. Our DFT code, VASP or ABINIT gives the forces and stresses, and our own scripts fit the constants to them. Outside our DFT code they also relax the atoms, and they correct VASP's stress for its cutoff."}, "notes": ["VASP strained the relaxed crystal, in vdW-DF3-opt2."], "caution": "Some of these results are doubtful; see the notes after them.", "structure": {"cell": {"a": 7.894, "b": 6.173, "c": 8.297}, "sites": [["Cs", "4c", 0.176, 0.25, 0.1087], ["C", "4c", 0.1688, 0.25, 0.5605], ["N", "4c", 0.2849, 0.25, 0.4694], ["S", "4c", 0.0132, 0.25, 0.6911]], "relaxed_in": "vdW-DF3-opt2", "starting_structure": "a calculated one from the Materials Project"}, "values": {"bulk_modulus_in_GPa": 16, "shear_modulus_in_GPa": 6, "Young's_modulus_in_GPa": 15}, "notes_on_the_results": {"notes": ["Elastic constants in GPa (atoms relaxed under strains of about 1%, x along a and y in the plane of a and b): C₁₁ = 20.9, C₁₂ = 8.2, C₁₃ = 17.8, C₂₂ = 28.8, C₂₃ = 6.8, C₃₃ = 33.0, C₄₄ = 2.9, C₅₅ = 9.6, C₆₆ = 4.0.", "A polycrystal, by Hill's mean: bulk modulus 16.1 GPa, shear modulus 5.7 GPa, Young's modulus 15.3 GPa, Poisson's ratio 0.34. The crystal is so anisotropic that the mean is only a rough guide, since Reuss's and Voigt's bounds put the shear modulus between 4.8 and 6.6 GPa."]}, "run_times": {"this_calculation": ["The learned potential PET-OMat, finite-difference Hessian to precondition DFT's relaxation, 7 runs (16 atoms): 10 to 15 s each on 4 vCPUs (Intel Xeon), summing to 76 s.", "VASP, vdW-DF3-opt2 relaxation in a fixed cell for the elastic constants, 7 runs (16 atoms, 48 k-points): from 2.2 min (2 steps) to 4.8 min (5 steps) on 32 vCPUs, summing to 25 min.", "Together these used 14 vCPU-hours."]}}